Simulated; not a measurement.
{"series": "Core levels of the products of the adsorption of compounds of W on Ru(0001), with a quarter layer of O in hcp hollows (2×2)", "what_changes": "the ligands", "about": "These values are gathered from the members' own records, and the series may have further members that aren't given here. A pair of members is compared in the methods that have both. The methods disagree on it if two put it in opposite orders, each by more than any stated margin, and it's otherwise too close to tell if one is within that margin. Signs are counted likewise. A percentage is null where the mean size is within the margin. Agreement between methods doesn't show that they're right.", "quantities": [{"quantity": "W 4f7/2 binding energy from the Fermi level, in eV", "methods_and_checks": ["Plane-wave PAW DFT in VASP 6.6.1, as the difference of total energies with and without a core hole, corrected on a surface for the hole's periodic images. Each functional takes the same structure, which r²SCAN+rVV10 in our DFT code relaxed, mostly from a learned potential's proposal. Each element's binding energies are tied to one measured line, so the functionals' agreement on their size shows little, and it's their changes between members that test them. The runs have a frozen core, and on our test molecules r²SCAN's 2p shifts of Al, Si, P and S were on average 6 to 7% larger than all-electron PySCF's, by up to 0.6 eV, and some metals' were off by as large a share or more. A small shift whose initial- and final-state parts nearly cancel can be off by a larger one. A member with unlike atoms of an element gives the sort that its note names. Unless the quantity names an element, that atom can be of another element from one member to the next, as the one that binds comes first. Outside metals each face has its own zero, its vacuum level, so a change of binding energy between faces includes that of their potentials, and spectra wouldn't show it as it stands. Members can differ in their site and coverage, and their own records have the known errors."], "members": [{"member": "WOCl4", "note": "4f7/2 of W in Cl3OW, bonded to O and 3 Cl, and to O and Ru of the surface; its sort is unchecked against measurements", "r²SCAN": 32.77, "RPBE": 32.7, "PBEsol": 32.68}, {"member": "WCl6", "note": "4f7/2 of W in Cl4W, bonded to 4 Cl, and to O and 2 Ru of the surface; its sort is unchecked against measurements", "r²SCAN": 32.88, "RPBE": 32.76, "PBEsol": 32.72}, {"member": "W(CO)6", "note": "4f7/2 of W in C5O5W, bonded to 5 C, and to 3 Ru of the surface; its sort is unchecked against measurements", "r²SCAN": 31.06, "RPBE": 31.08, "PBEsol": 31.06}], "agreement": {"margin": 0.1, "all methods": {"on_each_member's_sign": {"agree": 3, "disagree": 0}, "on_each_pair's_order": {"agree": 2, "disagree": 0, "too_close_to_tell": 1}}, "RPBE against r²SCAN": {"on_each_member's_sign": {"agree": 3, "disagree": 0}, "on_each_pair's_order": {"agree": 2, "disagree": 0, "too_close_to_tell": 1}, "mean_difference": -0.0567, "mean_absolute_difference_as_percent_of_the_mean_size": 0.2, "mean_absolute_difference_in_changes_between_members_as_percent_of_their_mean_size": 7.7}, "PBEsol against r²SCAN": {"on_each_member's_sign": {"agree": 3, "disagree": 0}, "on_each_pair's_order": {"agree": 2, "disagree": 0, "too_close_to_tell": 1}, "mean_difference": -0.0833, "mean_absolute_difference_as_percent_of_the_mean_size": 0.3, "mean_absolute_difference_in_changes_between_members_as_percent_of_their_mean_size": 8.8}}}, {"quantity": "shift of the named atom's line from the free molecule's, in eV", "methods_and_checks": ["Plane-wave PAW DFT in VASP 6.6.1, as the difference of total energies with and without a core hole, corrected on a surface for the hole's periodic images. Each functional takes the same structure, which r²SCAN+rVV10 in our DFT code relaxed, mostly from a learned potential's proposal. Each element's binding energies are tied to one measured line, so the functionals' agreement on their size shows little, and it's their changes between members that test them. The runs have a frozen core, and on our test molecules r²SCAN's 2p shifts of Al, Si, P and S were on average 6 to 7% larger than all-electron PySCF's, by up to 0.6 eV, and some metals' were off by as large a share or more. A small shift whose initial- and final-state parts nearly cancel can be off by a larger one. A member with unlike atoms of an element gives the sort that its note names. Unless the quantity names an element, that atom can be of another element from one member to the next, as the one that binds comes first. Outside metals each face has its own zero, its vacuum level, so a change of binding energy between faces includes that of their potentials, and spectra wouldn't show it as it stands. Members can differ in their site and coverage, and their own records have the known errors."], "members": [{"member": "WOCl4", "note": "4f7/2 of W in Cl3OW, bonded to O and 3 Cl, and to O and Ru of the surface; counted from free WOCl4's W bonded to O and 4 Cl; its sort is unchecked against measurements", "r²SCAN": -4.91, "RPBE": -4.69, "PBEsol": -4.43}, {"member": "WCl6", "note": "4f7/2 of W in Cl4W, bonded to 4 Cl, and to O and 2 Ru of the surface; counted from free WCl6's W bonded to 6 Cl; its sort is unchecked against measurements", "r²SCAN": -5.08, "RPBE": -4.87, "PBEsol": -4.6}], "agreement": {"margin": 0.1, "all methods": {"on_each_member's_sign": {"agree": 2, "disagree": 0}, "on_each_pair's_order": {"agree": 1, "disagree": 0}}, "RPBE against r²SCAN": {"on_each_member's_sign": {"agree": 2, "disagree": 0}, "on_each_pair's_order": {"agree": 1, "disagree": 0}, "mean_difference": 0.215, "mean_absolute_difference_as_percent_of_the_mean_size": 4.3, "mean_absolute_difference_in_changes_between_members_as_percent_of_their_mean_size": 5.9}, "PBEsol against r²SCAN": {"on_each_member's_sign": {"agree": 2, "disagree": 0}, "on_each_pair's_order": {"agree": 1, "disagree": 0}, "mean_difference": 0.48, "mean_absolute_difference_as_percent_of_the_mean_size": 9.6, "mean_absolute_difference_in_changes_between_members_as_percent_of_their_mean_size": 0.0}}}, {"quantity": "Cl 2p3/2 binding energy from the Fermi level, in eV", "methods_and_checks": ["Plane-wave PAW DFT in VASP 6.6.1, as the difference of total energies with and without a core hole, corrected on a surface for the hole's periodic images. Each functional takes the same structure, which r²SCAN+rVV10 in our DFT code relaxed, mostly from a learned potential's proposal. Each element's binding energies are tied to one measured line, so the functionals' agreement on their size shows little, and it's their changes between members that test them. The runs have a frozen core, and on our test molecules r²SCAN's 2p shifts of Al, Si, P and S were on average 6 to 7% larger than all-electron PySCF's, by up to 0.6 eV, and some metals' were off by as large a share or more. A small shift whose initial- and final-state parts nearly cancel can be off by a larger one. A member with unlike atoms of an element gives the sort that its note names. Unless the quantity names an element, that atom can be of another element from one member to the next, as the one that binds comes first. Outside metals each face has its own zero, its vacuum level, so a change of binding energy between faces includes that of their potentials, and spectra wouldn't show it as it stands. Members can differ in their site and coverage, and their own records have the known errors."], "members": [{"member": "WOCl4", "note": "2p3/2 of Cl, bonded to 3 Ru of the surface; its sort is unchecked against measurements", "r²SCAN": 198.41, "RPBE": 198.51, "PBEsol": 198.58}, {"member": "WCl6", "note": "2p3/2 of Cl, bonded to 3 Ru of the surface; its sort is unchecked against measurements", "r²SCAN": 198.34, "RPBE": 198.45, "PBEsol": 198.52}], "agreement": {"margin": 0.1, "all methods": {"on_each_member's_sign": {"agree": 2, "disagree": 0}, "on_each_pair's_order": {"agree": 0, "disagree": 0, "too_close_to_tell": 1}}, "RPBE against r²SCAN": {"on_each_member's_sign": {"agree": 2, "disagree": 0}, "on_each_pair's_order": {"agree": 0, "disagree": 0, "too_close_to_tell": 1}, "mean_difference": 0.105, "mean_absolute_difference_as_percent_of_the_mean_size": 0.1, "mean_absolute_difference_in_changes_between_members_as_percent_of_their_mean_size": null}, "PBEsol against r²SCAN": {"on_each_member's_sign": {"agree": 2, "disagree": 0}, "on_each_pair's_order": {"agree": 0, "disagree": 0, "too_close_to_tell": 1}, "mean_difference": 0.175, "mean_absolute_difference_as_percent_of_the_mean_size": 0.1, "mean_absolute_difference_in_changes_between_members_as_percent_of_their_mean_size": null}}}, {"quantity": "O 1s binding energy from the Fermi level, in eV", "methods_and_checks": ["Plane-wave PAW DFT in VASP 6.6.1, as the difference of total energies with and without a core hole, corrected on a surface for the hole's periodic images. Each functional takes the same structure, which r²SCAN+rVV10 in our DFT code relaxed, mostly from a learned potential's proposal. Each element's binding energies are tied to one measured line, so the functionals' agreement on their size shows little, and it's their changes between members that test them. The runs have a frozen core, and on our test molecules r²SCAN's 2p shifts of Al, Si, P and S were on average 6 to 7% larger than all-electron PySCF's, by up to 0.6 eV, and some metals' were off by as large a share or more. A small shift whose initial- and final-state parts nearly cancel can be off by a larger one. A member with unlike atoms of an element gives the sort that its note names. Unless the quantity names an element, that atom can be of another element from one member to the next, as the one that binds comes first. Outside metals each face has its own zero, its vacuum level, so a change of binding energy between faces includes that of their potentials, and spectra wouldn't show it as it stands. Members can differ in their site and coverage, and their own records have the known errors."], "members": [{"member": "WOCl4", "note": "1s of O in Cl3OW, bonded to W; its sort is unchecked against measurements", "r²SCAN": 530.07, "RPBE": 530.11, "PBEsol": 530.24}, {"member": "W(CO)6", "note": "1s of O in C5O5W, bonded to C, and to Ru of the surface; its sort is unchecked against measurements", "r²SCAN": 531.33, "RPBE": 531.33, "PBEsol": 531.47}], "agreement": {"margin": 0.1, "all methods": {"on_each_member's_sign": {"agree": 2, "disagree": 0}, "on_each_pair's_order": {"agree": 1, "disagree": 0}}, "RPBE against r²SCAN": {"on_each_member's_sign": {"agree": 2, "disagree": 0}, "on_each_pair's_order": {"agree": 1, "disagree": 0}, "mean_difference": 0.02, "mean_absolute_difference_as_percent_of_the_mean_size": 0.0, "mean_absolute_difference_in_changes_between_members_as_percent_of_their_mean_size": 3.2}, "PBEsol against r²SCAN": {"on_each_member's_sign": {"agree": 2, "disagree": 0}, "on_each_pair's_order": {"agree": 1, "disagree": 0}, "mean_difference": 0.155, "mean_absolute_difference_as_percent_of_the_mean_size": 0.0, "mean_absolute_difference_in_changes_between_members_as_percent_of_their_mean_size": 2.4}}}, {"quantity": "shift from the substrate's own line, of a surface atom that the species has changed, in eV", "methods_and_checks": ["Plane-wave PAW DFT in VASP 6.6.1, as the difference of total energies with and without a core hole, corrected on a surface for the hole's periodic images. Each functional takes the same structure, which r²SCAN+rVV10 in our DFT code relaxed, mostly from a learned potential's proposal. Each element's binding energies are tied to one measured line, so the functionals' agreement on their size shows little, and it's their changes between members that test them. The runs have a frozen core, and on our test molecules r²SCAN's 2p shifts of Al, Si, P and S were on average 6 to 7% larger than all-electron PySCF's, by up to 0.6 eV, and some metals' were off by as large a share or more. A small shift whose initial- and final-state parts nearly cancel can be off by a larger one. A member with unlike atoms of an element gives the sort that its note names. Unless the quantity names an element, that atom can be of another element from one member to the next, as the one that binds comes first. Outside metals each face has its own zero, its vacuum level, so a change of binding energy between faces includes that of their potentials, and spectra wouldn't show it as it stands. Members can differ in their site and coverage, and their own records have the known errors."], "members": [{"member": "WOCl4", "note": "3d5/2 of surface Ru bonded to 9 Ru, and to Cl of the species; its sort is unchecked against measurements", "r²SCAN": -0.34, "RPBE": -0.31, "PBEsol": -0.28}, {"member": "WCl6", "note": "3d5/2 of surface Ru bonded to 9 Ru, and to Cl and W of the species; its sort is unchecked against measurements", "r²SCAN": -0.27, "RPBE": -0.24, "PBEsol": -0.22}, {"member": "W(CO)6", "note": "3d5/2 of surface Ru bonded to 9 Ru, and to C of the species; its sort is unchecked against measurements", "r²SCAN": -0.19, "RPBE": -0.18, "PBEsol": -0.19}], "agreement": {"margin": 0.1, "all methods": {"on_each_member's_sign": {"agree": 3, "disagree": 0}, "on_each_pair's_order": {"agree": 0, "disagree": 0, "too_close_to_tell": 3}}, "RPBE against r²SCAN": {"on_each_member's_sign": {"agree": 3, "disagree": 0}, "on_each_pair's_order": {"agree": 1, "disagree": 0, "too_close_to_tell": 2}, "mean_difference": 0.0233, "mean_absolute_difference_as_percent_of_the_mean_size": 8.8, "mean_absolute_difference_in_changes_between_members_as_percent_of_their_mean_size": 13.3}, "PBEsol against r²SCAN": {"on_each_member's_sign": {"agree": 3, "disagree": 0}, "on_each_pair's_order": {"agree": 0, "disagree": 0, "too_close_to_tell": 3}, "mean_difference": 0.0367, "mean_absolute_difference_as_percent_of_the_mean_size": 13.8, "mean_absolute_difference_in_changes_between_members_as_percent_of_their_mean_size": 40.0}}}]}